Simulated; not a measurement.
{"formula": "Cd2SnGeP4", "space_group": "I-4", "property": "point defect", "of": {"defect": "Cd vacancy", "site": ["Cd", "2c", 0, 0.5, 0.25]}, "method": {"name": "r²SCAN supercell at one k-point, searched from several starting structures in PBEsol, corrected for its size, and set against HSE06's band edges", "program": "VASP 6.6.1, with our DFT code for the band edges and the permittivity, and pydefect 0.10.1 for the correction", "known_error": "This sort of defect wasn't checked systematically, but donors' levels deeper than 0.1 eV were 0.4 eV from measured ones on average, and anion vacancies' 0.6 eV; formation energies were 0.5 eV off for Schottky and Frenkel pairs, nearly all in halides, and a like calculation of neutral oxygen vacancies was 0.8 eV off."}, "notes": ["At a charge of 0 or above, the vacancy's holes can bond the anions around it in many ways. So further starting structures brought those anions together, or moved one towards the empty site. The most promising new structures, if any, were also relaxed in r²SCAN, and count where it finds them clearly lower. A still lower one isn't ruled out."], "caution": "Some of these results are doubtful; see the notes after them.", "structure": {"cell": {"a": 5.845, "c": 11.227}, "sites": [["Cd", "2a", 0, 0, 0], ["Cd", "2c", 0, 0.5, 0.25], ["Sn", "2b", 0, 0, 0.5], ["Ge", "2d", 0, 0.5, 0.75], ["P", "8g", 0.2293, 0.2649, 0.6309]], "relaxed_in": "r²SCAN", "starting_structure": "a calculated one from the Open Quantum Materials Database"}, "values": {"host_band_gap_eV": 1.4, "stable_charges": [2, 1, -2], "further_charges_may_be_stable": true, "transition_levels": [{"charges": "+2/+1", "above_valence_band_eV": 0.41, "below_conduction_band_eV": 0.99}, {"charges": "+1/-2", "above_valence_band_eV": 0.45, "below_conduction_band_eV": 0.94}], "formation_energy_with_fermi_level_at_valence_band_top_eV": {"+2": 1.6, "+1": 2.0, "0": 2.54, "-1": 3.08, "-2": 3.36}, "formation_energy_with_fermi_level_in_mid_gap_eV": 1.97, "growth_for_these_energies": {"favours_the_defect": "most", "chemical_potentials_from_elements_at_0_K_eV": {"Cd": -0.56}, "in_equilibrium_with": ["solid CdSnP₂ from the Materials Project", "solid SnP from our own calculations", "solid CdSnP₁₄ from the Materials Project"]}, "opposite_growth": {"chemical_potentials_from_elements_at_0_K_eV": {"Cd": -0.04}, "in_equilibrium_with": ["elemental Ge", "solid CdGeP₂ from the Materials Project", "solid Cd₃P₂ from the Materials Project"], "adds_to_formation_energy_eV": 0.53}, "unpaired_electrons": {"+2": 0, "+1": 1, "-2": 0}, "capture_of_a_carrier": {"charge_before": 1, "captures": "electron", "zero_phonon_line_eV": 0.86, "relaxation_energy_eV": 0.23, "mean_phonon_energy_meV": 24, "huang_rhys_factor": 9.5, "classical_barrier_to_nonradiative_capture_eV": 0.44, "emission_peak_if_radiative_eV": 0.63, "emission_width_at_300_K_eV": 0.26}}, "ground_state": {"method": "r²SCAN", "program": "our DFT code", "energy_above_hull_meV_per_atom": 4, "magnetic_order": "none"}, "notes_on_the_results": {"notes": ["Charges from +2 to −2 were calculated, in a supercell of 48 atoms whose images lie 10.8 Å apart. There, at one mean-value k-point, away from Γ, VASP relaxed 30 defect structures with PBEsol, and then, with r²SCAN, the best at each charge that the defect held. A relaxation stops, often at its first step in the second functional, once it is predicted to gain under 4 meV more in the first or 8 meV in the second, and that gain is counted. One that runs out of steps may have up to 50 meV left. The size correction (after Kumagai and Oba) uses a static permittivity of 13.4. Of two sites it is on the one that is lowest at a charge of −2, by 0.00 eV in PBEsol. Its other charges were started only there, and on another site its levels may differ.", "Aligned by the mean electrostatic potential, HSE06's valence-band top lies 0.25 eV below r²SCAN's, and its conduction-band bottom 0.13 eV above r²SCAN's, whose gap is 1.01 eV with the supercell's settings. These values leave out spin–orbit coupling, which hardly changes the ground state's gap. Unless it is said below, a deep level stays put while those edges move, so its depth changes by that edge's shift.", "The level (+1/−2) takes more than one electron at once (negative U), and there the charge 0 lies 0.09 eV higher and −1 lies 0.17 eV higher.", "At a charge of −2, its 4 nearest P (at first 2.59 Å away) move about 0.2 Å inwards. At a charge of +1, with one unpaired electron and 43% of the atoms' spin on one Ge and one Sn, one P atom nearby moves 2.7 Å, into the empty site, and then has 3 P at 2.25 to 2.35 Å. At a charge of +2, one P atom nearby moves 2.7 Å, into the empty site, and then has 3 P at 2.25 to 2.35 Å.", "These energies put the crystal 4 meV per atom above its competing phases of other formulas, which is within the functional's error, so it is taken as level with them, which narrows the chemical potentials' range or fixes them.", "At a charge of +1 the defect can capture an electron from the conduction-band bottom, which frees 0.86 eV. The atoms then move, by 3.4 amu^½ Å in mass-weighted distance, and give 0.23 eV to phonons, so the emission peaks at 0.63 eV. Of that relaxation, 0.03 eV is the correction for the cell's size, mostly for the ions' polarisation beyond it. The motion and its forces are only those within the cell. By the forces that set off that motion, the phonons' mean energy is 24 meV, and so the Huang–Rhys factor is 9.5. That makes the band 0.17 eV wide at half its height in the cold, and 0.26 eV at 300 K. The two states' parabolas cross 0.44 eV up, which is the classical barrier to capture without light. Any error in HSE06's gap passes into these energies. This capture is at the level (+1/0), 0.54 eV above the valence-band top and 0.86 eV below the conduction-band bottom. That isn't among the levels above, since the state at a charge of 0 misses being stable by 0.09 eV where it comes nearest. In that state, one P atom nearby moves 2.7 Å, into the empty site, and then has 3 P at 2.25 to 2.34 Å. Stiff modes rule the phonons' mean energy, so the Huang–Rhys factor is a lower bound. In our tests in GaN, this method's emission peaks were 0.15 to 0.9 eV too low.", "With the Fermi level at the valence-band top, Sn on Cd's site and a distant vacancy of Sn together cost 1.3 eV less, so there this vacancy may turn into such a pair.", "At a charge of +1 and +2 it has in effect become P on Cd's site beside a vacancy of P. No barrier to that change was calculated, so a plain vacancy may persist, with other levels. Only the nearest neighbours are listed, so longer bonds may be left out.", "The remaining notes are on the crystal's structure and ground state.", "At its size, the gap in r²SCAN is typically 20 to 40% too narrow, by our tests, and can be under half the real one."]}, "run_times": {"this_property": ["Our DFT code, r²SCAN single point (8 atoms, 4×4×4 k-mesh): 6 s on 4 vCPUs (Intel Xeon 6975P-C).", "Our DFT code, HSE06 single point with band energies (8 atoms, 75 k-points, bands at 3 k-points): 63 s on 16 vCPUs (AMD EPYC).", "Our DFT code, r²SCAN single point with band energies (8 atoms, 5×5×5 k-mesh, bands at 4 k-points): 11 s on 4 vCPUs (AMD EPYC).", "Our DFT code, r²SCAN DFPT Γ-point phonons, permittivity and Born charges with their ground state (8 atoms, 128 k-points, further k-points of its own for the field's response): 97 s on 16 vCPUs (AMD EPYC).", "pydefect, finite-size charge corrections, 30 runs: 2 to 3 s each on 4 vCPUs (Intel Xeon), summing to 62 s.", "Its runs, timed or not, include those on the perfect crystal, and any on an element, but not those behind its hull of competing phases."]}}